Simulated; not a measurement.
{"formula": "Na2CaNiF6", "space_group": "P2_1/c", "property": "Bader charges", "method": {"name": "r²SCAN+U (U = 2.4 eV on Ni), with Bader's analysis of the density", "program": "our DFT code", "known_error": "In our tests on over 100 crystals, our DFT code's and VASP's mean charges of an element differed by 0.01 e in the median, and by about 0.3 e at most, in perchlorates, where our DFT code's match a calculation with all the electrons."}, "notes": ["A Bader charge is not an oxidation state: in a salt it's usually smaller, and in an alloy it also counts how the atoms share the space.", "Our own script averages the atoms' charges, and gives any maximum of the density on a bond between two like atoms of a non-metal or metalloid to those atoms.", "The remaining notes are on the crystal's structure and ground state.", "In our tests on five chlorides and bromides, the gap in r²SCAN with a U was up to 1.5 eV too narrow. We have tested no fluoride, whose gap may be several eV too narrow.", "r²SCAN+U can choose the wrong magnetic order, or give one to a crystal that really has none."], "caution": "The crystal's structure or ground state is in some doubt; see the notes after the results.", "structure": {"cell": {"a": 5.512, "b": 5.77, "c": 9.649, "beta": 124.21}, "sites": [["Na", "4e", 0.2673, 0.061, 0.7482], ["Ca", "2a", 0, 0, 0], ["Ni", "2d", 0.5, 0, 0.5], ["F", "4e", 0.1401, 0.0592, 0.2656], ["F", "4e", 0.2664, 0.6819, 0.0618], ["F", "4e", 0.3963, 0.2082, 0.0713]], "relaxed_in": "r²SCAN+U (U = 2.4 eV on Ni)", "starting_structure": "a calculated one from the Alexandria database"}, "values": {"mean_charges_e": {"Na": 0.91, "Ca": 1.66, "Ni": 1.49, "F": -0.83}, "mean_basin_volumes_Å3": {"Na": 8.4, "Ca": 11.4, "Ni": 8.8, "F": 15.0}}, "ground_state": {"method": "r²SCAN+U", "program": "our DFT code", "energy_above_hull_meV_per_atom": 42, "magnetic_order": "ferromagnetic", "kind_of_order_is_decided_in_this_method": false}, "notes_on_the_results": {"notes": ["The remaining notes are on the crystal's structure and ground state.", "The magnetic order is undecided, since the lowest states are too close to rank with confidence."]}, "run_times": {"this_property": ["Our DFT code, r²SCAN+U single point with Bader charges (20 atoms, 150 k-points, spin-polarised): 74 s on 16 vCPUs (Intel Xeon)."]}}